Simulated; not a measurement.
{"formula": "Cu2MgTiSe4", "space_group": "I-42m", "property": "effective masses", "method": {"name": "r²SCAN without spin–orbit coupling or phonons, as the bare bands' conductivity masses, averaged over each edge's carriers at 300 K", "program": "The DFT code and BoltzTraP2 26.3.1"}, "notes": ["A carrier's mass is the harmonic mean over directions.", "The distance to the next band is the least at one k-point, among the states within 0.1 eV of the edge.", "Spin–orbit coupling splits a degenerate valence top, and can make the holes' density-of-states mass lighter.", "Coordinates of k are in the reciprocal axes of the conventional cell.", "The remaining notes are on the crystal's structure and ground state.", "r²SCAN puts Cu's and Ag's filled d levels too high, so such a compound's gap is typically 0.6 to 1.1 eV too narrow, and can close."], "caution": "Some of these results are doubtful; see the notes after them.", "structure": {"cell": {"a": 5.737, "c": 11.089}, "sites": [["Cu", "4d", 0, 0.5, 0.25], ["Mg", "2a", 0, 0, 0], ["Ti", "2b", 0, 0, 0.5], ["Se", "8i", 0.2377, 0.2377, 0.3691]], "relaxed_in": "r²SCAN", "starting_structure": "a calculated one from the Alexandria database"}, "values": {"electron_mass_mₑ": 1.0, "electron_masses_by_direction_mₑ": {"in the ab plane": 1.4, "along c": 0.63}, "electron_density_of_states_mass_mₑ": 1.0, "effective_density_of_conduction_states_at_300_K_per_cm3": 2.7e+19, "conduction_bottom_at": "zone-boundary point k = (0, 0, 1)", "distance_to_the_next_conduction_band_eV": 0.17, "hole_mass_mₑ": 1.9, "hole_masses_by_direction_mₑ": {"in the ab plane": 1.9, "along c": 2.1}, "hole_density_of_states_mass_mₑ": 3.6, "effective_density_of_valence_states_at_300_K_per_cm3": 1.7e+20, "valence_top_at": "zone-boundary point k = (0, 0, 1)", "distance_to_the_next_valence_band_eV": 0.0}, "ground_state": {"method": "r²SCAN", "program": "dft", "energy_above_hull_meV_per_atom": 73, "magnetic_order": "none"}, "notes_on_the_results": {"notes": ["Two bands meet at the valence top, to within 5 meV.", "The gap of these bands, 0.87 eV, is well under HSE06's with spin–orbit coupling, 1.73, so their edges may be other states than the real ones, or have other shapes."], "on_the_method": {"known_error": "These bands' gap is far from HSE06's, which our tests don't cover, and a light band's mass can then be off by a factor of two or more."}}, "run_times": {"this_property": ["r²SCAN single point with band energies, 2 runs (8 atoms, 147 k-points): 15 s (bands at 27 k-points) and 20 s (bands at 38 k-points) on 4 vCPUs (AMD EPYC).", "r²SCAN single point with band energies, 4 runs (8 atoms, 147 k-points): from 15 s (bands at 202 k-points) to 23 s (bands at 320 k-points) on 16 vCPUs (AMD EPYC), summing to 78 s.", "BoltzTraP2, band interpolation and Boltzmann transport (8 atoms, 5 bands, 485 irreducible k-points): 15 s on 4 vCPUs (AMD EPYC).", "Together these used 24 vCPU-minutes."]}}